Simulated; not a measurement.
{"series": "A molecule breaks one of a surface atom's bonds (the etchant: HF; the surface: amorphous Si₃N₄ with 4.3 NH₂ and 4.3 NH per nm²; the site: 2; the bond: to *N (a back bond); the atom's end groups: F₃; the atom's bonds to the solid: 1; the earlier steps: 2 × HF)", "what_changes": "the proton's relay", "about": "These values are gathered from the members' own records, and the series may have further members that aren't given here. A pair of members is compared in the methods that have both. The methods disagree on it if two put it in opposite orders, each by more than any stated margin, and it's otherwise too close to tell if one is within that margin. Signs are counted likewise. A percentage is null where the mean size is within the margin. Agreement between methods doesn't show that they're right.", "quantities": [{"quantity": "the barrier from the lowest earlier minimum on the surface to the saddle, in eV", "methods_and_checks": ["Plane-wave PAW DFT on slabs in VASP 6.6.1, with no zero-point terms. A learned potential proposed the structures, r²SCAN+rVV10 converged them, and any other method is a single point on those. Where 17 saddles from the same search were set against experiments, mostly for small molecules on silicon and metals, r²SCAN+rVV10's energy from the gas was off by 0.38 eV on average (70% of their mean size), and too low in 16. Against seven measured activation energies of eliminations from silanes, halodisilanes and germanes in the gas, r²SCAN+rVV10 with zero-point terms was off by 0.18 eV on average (8%), and missed our mark on the changes between like reactions (0.28 eV off, or about 100% of their mean size). On those molecules ωB97M-V (7%) and CCSD(T) (5%) met our marks. The highest step of one atom's removal didn't predict the measured activation energies of eight whole etches of Si and SiO₂, and missed our mark. Three of those, all by halogens or their atoms, had a stage for which no path to a stable product was found, and the other five were off by 0.8 eV on average (about 80%). These checks, and any counts of repeated searches, are from calculations in our DFT code, another code. The quickest 26 of 28 steps that were searched afresh in both codes had the same sort of outcome, though in one a search found only a part of the path. Their r²SCAN+rVV10 barriers and other energies differed by a mean 0.018 eV (under 2%), and by at most 0.05 eV but for two reaction energies (0.13 and 0.28 eV), whose searches probably found different products. The other 2 weren't compared. RPBE has no dispersion term, so can put a state that dispersion binds, as it does a large adsorbed molecule, far too high. The methods' agreement is therefore also counted without it."], "members": [{"member": "HF", "note": "Only a later part of the step has a saddle. In its adsorbed complex a proton is shared or has passed to a base."}, {"member": "H₂O", "note": "No path was found."}, {"member": "NH₃", "note": "Its own record lists a doubt. The path's start lies 0.43 eV above the adsorbed complex. No path up to it was converged, so a higher saddle may lie there. A proton is held on the way by the surface's own N, so the surface helps this path as a base or a relay would. ", "r²SCAN+rVV10": 0.79, "HSE06-D3(BJ)": 0.86, "rev-vdW-DF2": 0.86, "RPBE": 1.04}, {"member": "a group of the surface", "note": "Its own record lists a doubt.", "r²SCAN+rVV10": 0.53, "HSE06-D3(BJ)": 0.57, "rev-vdW-DF2": 0.53, "RPBE": 0.62}, {"member": "none", "note": "Its own record lists a doubt.", "r²SCAN+rVV10": 1.66, "HSE06-D3(BJ)": 1.73, "rev-vdW-DF2": 1.72, "RPBE": 1.89}], "agreement": {"margin": 0.03, "all methods but RPBE": {"on_each_member's_sign": {"agree": 3, "disagree": 0}, "on_each_pair's_order": {"agree": 3, "disagree": 0}}, "all methods": {"on_each_member's_sign": {"agree": 3, "disagree": 0}, "on_each_pair's_order": {"agree": 3, "disagree": 0}}, "HSE06-D3(BJ) against r²SCAN+rVV10": {"on_each_member's_sign": {"agree": 3, "disagree": 0}, "on_each_pair's_order": {"agree": 3, "disagree": 0}, "mean_difference": 0.06, "mean_absolute_difference_as_percent_of_the_mean_size": 6.0, "mean_absolute_difference_in_changes_between_members_as_percent_of_their_mean_size": 2.7}, "rev-vdW-DF2 against r²SCAN+rVV10": {"on_each_member's_sign": {"agree": 3, "disagree": 0}, "on_each_pair's_order": {"agree": 3, "disagree": 0}, "mean_difference": 0.0433, "mean_absolute_difference_as_percent_of_the_mean_size": 4.4, "mean_absolute_difference_in_changes_between_members_as_percent_of_their_mean_size": 6.2}, "RPBE against r²SCAN+rVV10": {"on_each_member's_sign": {"agree": 3, "disagree": 0}, "on_each_pair's_order": {"agree": 3, "disagree": 0}, "mean_difference": 0.19, "mean_absolute_difference_as_percent_of_the_mean_size": 19.1, "mean_absolute_difference_in_changes_between_members_as_percent_of_their_mean_size": 14.2}}}, {"quantity": "the largest rise on the whole way from the reactants to the products, any desorption included, in eV"}, {"quantity": "the saddle's energy from the gas, in eV", "methods_and_checks": ["Plane-wave PAW DFT on slabs in VASP 6.6.1, with no zero-point terms. A learned potential proposed the structures, r²SCAN+rVV10 converged them, and any other method is a single point on those. Where 17 saddles from the same search were set against experiments, mostly for small molecules on silicon and metals, r²SCAN+rVV10's energy from the gas was off by 0.38 eV on average (70% of their mean size), and too low in 16. Against seven measured activation energies of eliminations from silanes, halodisilanes and germanes in the gas, r²SCAN+rVV10 with zero-point terms was off by 0.18 eV on average (8%), and missed our mark on the changes between like reactions (0.28 eV off, or about 100% of their mean size). On those molecules ωB97M-V (7%) and CCSD(T) (5%) met our marks. The highest step of one atom's removal didn't predict the measured activation energies of eight whole etches of Si and SiO₂, and missed our mark. Three of those, all by halogens or their atoms, had a stage for which no path to a stable product was found, and the other five were off by 0.8 eV on average (about 80%). These checks, and any counts of repeated searches, are from calculations in our DFT code, another code. The quickest 26 of 28 steps that were searched afresh in both codes had the same sort of outcome, though in one a search found only a part of the path. Their r²SCAN+rVV10 barriers and other energies differed by a mean 0.018 eV (under 2%), and by at most 0.05 eV but for two reaction energies (0.13 and 0.28 eV), whose searches probably found different products. The other 2 weren't compared. RPBE has no dispersion term, so can put a state that dispersion binds, as it does a large adsorbed molecule, far too high. The methods' agreement is therefore also counted without it."], "members": [{"member": "HF", "note": "Only a later part of the step has a saddle. In its adsorbed complex a proton is shared or has passed to a base."}, {"member": "H₂O", "note": "No path was found."}, {"member": "NH₃", "note": "Its own record lists a doubt. A proton is held on the way by the surface's own N, so the surface helps this path as a base or a relay would. ", "r²SCAN+rVV10": -0.77, "HSE06-D3(BJ)": -0.61, "rev-vdW-DF2": -0.66, "RPBE": 0.22}, {"member": "a group of the surface", "note": "Its own record lists a doubt.", "r²SCAN+rVV10": -0.32, "HSE06-D3(BJ)": -0.19, "rev-vdW-DF2": -0.28, "RPBE": 0.17}, {"member": "none", "note": "Its own record lists a doubt.", "r²SCAN+rVV10": 0.82, "HSE06-D3(BJ)": 0.96, "rev-vdW-DF2": 0.92, "RPBE": 1.43}], "agreement": {"margin": 0.03, "all methods but RPBE": {"on_each_member's_sign": {"agree": 3, "disagree": 0}, "on_each_pair's_order": {"agree": 3, "disagree": 0}}, "all methods": {"on_each_member's_sign": {"agree": 1, "disagree": 2}, "on_each_pair's_order": {"agree": 2, "disagree": 1}}, "HSE06-D3(BJ) against r²SCAN+rVV10": {"on_each_member's_sign": {"agree": 3, "disagree": 0}, "on_each_pair's_order": {"agree": 3, "disagree": 0}, "mean_difference": 0.143, "mean_absolute_difference_as_percent_of_the_mean_size": 22.5, "mean_absolute_difference_in_changes_between_members_as_percent_of_their_mean_size": 1.9}, "rev-vdW-DF2 against r²SCAN+rVV10": {"on_each_member's_sign": {"agree": 3, "disagree": 0}, "on_each_pair's_order": {"agree": 3, "disagree": 0}, "mean_difference": 0.0833, "mean_absolute_difference_as_percent_of_the_mean_size": 13.1, "mean_absolute_difference_in_changes_between_members_as_percent_of_their_mean_size": 4.4}, "RPBE against r²SCAN+rVV10": {"on_each_member's_sign": {"agree": 1, "disagree": 2}, "on_each_pair's_order": {"agree": 2, "disagree": 1}, "mean_difference": 0.697, "mean_absolute_difference_as_percent_of_the_mean_size": 109.4, "mean_absolute_difference_in_changes_between_members_as_percent_of_their_mean_size": 31.4}}}, {"quantity": "the adsorption energy, in eV", "methods_and_checks": ["Plane-wave PAW DFT on slabs in VASP 6.6.1, with no zero-point terms. A learned potential proposed the structures, r²SCAN+rVV10 converged them, and any other method is a single point on those. Where 17 saddles from the same search were set against experiments, mostly for small molecules on silicon and metals, r²SCAN+rVV10's energy from the gas was off by 0.38 eV on average (70% of their mean size), and too low in 16. Against seven measured activation energies of eliminations from silanes, halodisilanes and germanes in the gas, r²SCAN+rVV10 with zero-point terms was off by 0.18 eV on average (8%), and missed our mark on the changes between like reactions (0.28 eV off, or about 100% of their mean size). On those molecules ωB97M-V (7%) and CCSD(T) (5%) met our marks. The highest step of one atom's removal didn't predict the measured activation energies of eight whole etches of Si and SiO₂, and missed our mark. Three of those, all by halogens or their atoms, had a stage for which no path to a stable product was found, and the other five were off by 0.8 eV on average (about 80%). These checks, and any counts of repeated searches, are from calculations in our DFT code, another code. The quickest 26 of 28 steps that were searched afresh in both codes had the same sort of outcome, though in one a search found only a part of the path. Their r²SCAN+rVV10 barriers and other energies differed by a mean 0.018 eV (under 2%), and by at most 0.05 eV but for two reaction energies (0.13 and 0.28 eV), whose searches probably found different products. The other 2 weren't compared. RPBE has no dispersion term, so can put a state that dispersion binds, as it does a large adsorbed molecule, far too high. The methods' agreement is therefore also counted without it."], "members": [{"member": "HF", "note": "Its own record lists a doubt. Its path starts with one bond already parted, for which no saddle was located. In its adsorbed complex a proton is shared or has passed to a base.", "r²SCAN+rVV10": -1.78, "HSE06-D3(BJ)": -1.65, "rev-vdW-DF2": -1.73, "RPBE": -1.0}, {"member": "NH₃", "note": "Its own record lists a doubt.", "r²SCAN+rVV10": -1.56, "HSE06-D3(BJ)": -1.47, "rev-vdW-DF2": -1.52, "RPBE": -0.83}, {"member": "a group of the surface", "note": "Its own record lists a doubt.", "r²SCAN+rVV10": -0.84, "HSE06-D3(BJ)": -0.76, "rev-vdW-DF2": -0.8, "RPBE": -0.46}, {"member": "none", "note": "Its own record lists a doubt.", "r²SCAN+rVV10": -0.84, "HSE06-D3(BJ)": -0.76, "rev-vdW-DF2": -0.8, "RPBE": -0.46}], "agreement": {"margin": 0.03, "all methods but RPBE": {"on_each_member's_sign": {"agree": 4, "disagree": 0}, "on_each_pair's_order": {"agree": 5, "disagree": 0, "too_close_to_tell": 1}}, "all methods": {"on_each_member's_sign": {"agree": 4, "disagree": 0}, "on_each_pair's_order": {"agree": 5, "disagree": 0, "too_close_to_tell": 1}}, "HSE06-D3(BJ) against r²SCAN+rVV10": {"on_each_member's_sign": {"agree": 4, "disagree": 0}, "on_each_pair's_order": {"agree": 5, "disagree": 0, "too_close_to_tell": 1}, "mean_difference": 0.095, "mean_absolute_difference_as_percent_of_the_mean_size": 7.6, "mean_absolute_difference_in_changes_between_members_as_percent_of_their_mean_size": 4.5}, "rev-vdW-DF2 against r²SCAN+rVV10": {"on_each_member's_sign": {"agree": 4, "disagree": 0}, "on_each_pair's_order": {"agree": 5, "disagree": 0, "too_close_to_tell": 1}, "mean_difference": 0.0425, "mean_absolute_difference_as_percent_of_the_mean_size": 3.4, "mean_absolute_difference_in_changes_between_members_as_percent_of_their_mean_size": 0.8}, "RPBE against r²SCAN+rVV10": {"on_each_member's_sign": {"agree": 4, "disagree": 0}, "on_each_pair's_order": {"agree": 5, "disagree": 0, "too_close_to_tell": 1}, "mean_difference": 0.568, "mean_absolute_difference_as_percent_of_the_mean_size": 45.2, "mean_absolute_difference_in_changes_between_members_as_percent_of_their_mean_size": 43.8}}}, {"quantity": "the reaction energy, in eV", "methods_and_checks": ["Plane-wave PAW DFT on slabs in VASP 6.6.1, with no zero-point terms. A learned potential proposed the structures, r²SCAN+rVV10 converged them, and any other method is a single point on those. Where 17 saddles from the same search were set against experiments, mostly for small molecules on silicon and metals, r²SCAN+rVV10's energy from the gas was off by 0.38 eV on average (70% of their mean size), and too low in 16. Against seven measured activation energies of eliminations from silanes, halodisilanes and germanes in the gas, r²SCAN+rVV10 with zero-point terms was off by 0.18 eV on average (8%), and missed our mark on the changes between like reactions (0.28 eV off, or about 100% of their mean size). On those molecules ωB97M-V (7%) and CCSD(T) (5%) met our marks. The highest step of one atom's removal didn't predict the measured activation energies of eight whole etches of Si and SiO₂, and missed our mark. Three of those, all by halogens or their atoms, had a stage for which no path to a stable product was found, and the other five were off by 0.8 eV on average (about 80%). These checks, and any counts of repeated searches, are from calculations in our DFT code, another code. The quickest 26 of 28 steps that were searched afresh in both codes had the same sort of outcome, though in one a search found only a part of the path. Their r²SCAN+rVV10 barriers and other energies differed by a mean 0.018 eV (under 2%), and by at most 0.05 eV but for two reaction energies (0.13 and 0.28 eV), whose searches probably found different products. The other 2 weren't compared. RPBE has no dispersion term, so can put a state that dispersion binds, as it does a large adsorbed molecule, far too high. The methods' agreement is therefore also counted without it. A relay comes back unchanged, so it can't change this energy. Any differences here only show which forms of the surface and the product each case's search found."], "members": [{"member": "HF", "note": "Its own record lists a doubt. In its adsorbed complex a proton is shared or has passed to a base. It's to the lowest product found. The path's own is -0.47 eV in r²SCAN+rVV10.", "r²SCAN+rVV10": -0.77, "HSE06-D3(BJ)": -0.67, "rev-vdW-DF2": -0.8, "RPBE": -1.4}, {"member": "H₂O", "note": "Its own record lists a doubt.", "r²SCAN+rVV10": -0.77, "HSE06-D3(BJ)": -0.66, "rev-vdW-DF2": -0.8, "RPBE": -1.4}, {"member": "NH₃", "note": "Its own record lists a doubt.", "r²SCAN+rVV10": -0.77, "HSE06-D3(BJ)": -0.67, "rev-vdW-DF2": -0.8, "RPBE": -1.4}, {"member": "a group of the surface", "note": "Its own record lists a doubt. It's to the lowest product found. The path's own is -0.69 eV in r²SCAN+rVV10.", "r²SCAN+rVV10": -0.77, "HSE06-D3(BJ)": -0.67, "rev-vdW-DF2": -0.8, "RPBE": -1.4}, {"member": "none", "note": "Its own record lists a doubt.", "r²SCAN+rVV10": -0.77, "HSE06-D3(BJ)": -0.66, "rev-vdW-DF2": -0.8, "RPBE": -1.4}], "agreement": {"margin": 0.03, "all methods but RPBE": {"on_each_member's_sign": {"agree": 5, "disagree": 0}, "on_each_pair's_order": {"agree": 0, "disagree": 0, "too_close_to_tell": 10}}, "all methods": {"on_each_member's_sign": {"agree": 5, "disagree": 0}, "on_each_pair's_order": {"agree": 0, "disagree": 0, "too_close_to_tell": 10}}, "HSE06-D3(BJ) against r²SCAN+rVV10": {"on_each_member's_sign": {"agree": 5, "disagree": 0}, "on_each_pair's_order": {"agree": 0, "disagree": 0, "too_close_to_tell": 10}, "mean_difference": 0.104, "mean_absolute_difference_as_percent_of_the_mean_size": 13.5, "mean_absolute_difference_in_changes_between_members_as_percent_of_their_mean_size": null}, "rev-vdW-DF2 against r²SCAN+rVV10": {"on_each_member's_sign": {"agree": 5, "disagree": 0}, "on_each_pair's_order": {"agree": 0, "disagree": 0, "too_close_to_tell": 10}, "mean_difference": -0.03, "mean_absolute_difference_as_percent_of_the_mean_size": 3.9, "mean_absolute_difference_in_changes_between_members_as_percent_of_their_mean_size": null}, "RPBE against r²SCAN+rVV10": {"on_each_member's_sign": {"agree": 5, "disagree": 0}, "on_each_pair's_order": {"agree": 0, "disagree": 0, "too_close_to_tell": 10}, "mean_difference": -0.63, "mean_absolute_difference_as_percent_of_the_mean_size": 81.8, "mean_absolute_difference_in_changes_between_members_as_percent_of_their_mean_size": null}}}]}